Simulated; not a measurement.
{"title": "A matched pair for the selective deposition of Mo: MoO₂Cl₂, with no inhibitor, on oxidised W and on HfO₂", "precursor": "MoO₂Cl₂ [dichlorodioxomolybdenum]", "co-reactant": "H₂ [hydrogen]", "series": ["Selective deposition: MoO₂Cl₂ [dichlorodioxomolybdenum], with no inhibitor, on two surfaces. The first is each member in turn, and the second is amorphous HfO₂ with 6.7 OH per nm²"], "method": "Plane-wave PAW DFT, on periodic slabs. Learned potentials quenched any glass and proposed the poses and paths, and r²SCAN+rVV10 refined the lowest, so it gives the structures, bond lengths and charges. The other functionals' energies are single points on those structures, with hybrids only where the slab has a gap. A lower pose or path may exist, and only a few sorts of first reaction were searched.", "known_errors": "Such calculations failed our test of whether they predict a measured selectivity. A kinetic rule, which we fixed beforehand, turned their energies into a call of growth on one surface, on the other, or with no selectivity. It was right for 22 of 50 published cases (44%), where always saying “no selectivity” is right for 25. Of the 25 selective cases it got 6 and had 3 backwards, and it called 9 of the other 25 selective. Where all the functionals agreed it was right for 19 of 38. On 24 further cases it got 11, as does that same guess. This tests the slabs, the energies and that rule together, and says nothing of any one energy's accuracy. The simpler comparisons of rates that are given here weren't tested themselves, and neither they nor the methods' agreement should be read as a forecast of whether or where a film grows. Each surface is one small, ideal patch, which is taken to stay as it is. A rate is that of the most reactive site that was found, however scarce, so a face with few such sites can seem as reactive as one with many. Steps, grain boundaries, dirt, later reactions, the precursor's decomposition in the gas and the growth of nuclei are left out, so a ratio of first steps' rates isn't a film's selectivity. This method's transition states missed our check against measurements: r²SCAN+rVV10 put 18 of 19, mostly of small molecules on silicon and metals, lower against the gas than experiments do, and was off by 0.38 eV on average (76% of their mean size, or 3.7 decades in a rate at 250 °C), and rev-vdW-DF2 by 0.30 eV (59%). A second check judged r²SCAN+rVV10's mean errors by pass marks that we fixed beforehand. Its measurements are mostly of small molecules, and its desorptions mostly of weakly bound ones, near 200 K. The 55 free-energy barriers to desorption from metals were 22% off, mostly too high, which passes, but is no better than guessing one value for all (rev-vdW-DF2 was 30% off, mostly too low, and misses). Without Au and Ag r²SCAN+rVV10's error is 32%, which would miss. The 31 on bare oxides and graphite were 18% off, which passes (rev-vdW-DF2 was 29% off, and misses). The 20 prefactors of desorption were 1.5 decades off, mostly too high, which only just passes, but is no better than guessing one value for all. The 16 free-energy barriers to a first reaction on metals were 26% off, mostly too low, which misses (rev-vdW-DF2 was 26% off, mostly too low, and misses). The 14 free-energy barriers to a layer's decomposition on metals were 51% off, mostly too high, which misses, and is no better than guessing one value for all (rev-vdW-DF2 was 50% off, and misses). The worst was four times too high, in a perfect layer that left its fragments no free site, and 3 more layers gave no value. The 10 chances that a precursor reacts at a collision were 4.2 decades off, too high in 8, which misses, and is no better than guessing one value for all (rev-vdW-DF2 was 4.0 decades off, too high in 8, and misses). About half of those references are our estimates from the dose that saturates a face, whereas the calculation is for its best site. The 12 chances that H₂ or CH₄ reacts at a collision with a metal were 1.6 decades off, too high in 12, which passes (rev-vdW-DF2 was 1.0 decades off, too high in 10, and passes). The 43 full layers' densities were 27% off, which misses. On metals the outcome was right for 42 of 43 molecules that react on heating, and 18 of 27 that leave whole, which misses. Another 5 of its slowest cases hadn't ended. No rate was checked for a precursor of Mo, Ru or Hf, on a native oxide, or for any precursor on a layer.", "definitions": "Energies are electronic ones, in eV, with no zero-point term. A binding energy, a top and a reaction energy count from the surface and the molecule apart, and are negative where they lie lower. A reaction's top is its highest saddle, or what stands in for one, and its products may lie higher still. Its barrier is that top above the whole molecule's bound state, as it's given. No barrier was searched between that state and the gas or a path's start, so the desorption barrier is taken as the binding's size. A reaction's values are those of the site where its path was followed, and its product may lie lower at another. A table of the fastest reaction's rates takes each method's own fastest at each temperature. A star marks what is bound to the surface, and ·H a molecule or ligand that has taken up a hydrogen.", "rates": {"about": "Rates are by transition-state theory, from each named method's energies on r²SCAN+rVV10's structures, with a value for each temperature. The spread is the range of the methods' logarithms. rev-vdW-DF2 and optB88-vdW are close kin, so their agreement shows little. Gases are ideal, with their translation, rigid rotation, symmetry number and spin. Calculated vibrations are r²SCAN+rVV10's harmonic ones, of the whole molecule and of the surface's light atoms that it engages. A small imaginary one counts as real, and any under 50 cm⁻¹ is raised to that. Estimated vibrations come from a rule of ours, which turns a gas's rigid motions into soft vibrations and is fitted to calculated ones, so their prefactors are only typical ones. On 919 calculated states, most of them outside that fit, it misses the free energy's thermal part by 12% on average (about 13-fold in a rate at 280 °C), and by far more with bulky ligands, so it's shifted to match a like calculated state where there is one. Where H₂ meets a precursor's fragment, the estimate for a top or an added product is instead the median of the like calculated ones, which misses those by 7% on average. Every site is taken to cover 0.2 nm², to match the calculated one, to ignore its neighbours and to trap each molecule that strikes it while it's empty. Desorption follows from that by detailed balance. “At once” marks a constant over kT/h, about 10¹³ s⁻¹, where this theory fails and no spread is given. A reaction's rate is how fast an unreacted site is converted for good, if that were its only reaction. A product can fall back until its by-product leaves, or until a further step uses it up, which is assumed to take a second. Only the time that a site spends unreacted is counted, so a rate can exceed that step's. The rate includes the wait for a molecule, so it can't exceed the collisions, and methods that all reach that limit may still differ on the barrier. Tunnelling, other conformers and a weakly bound molecule's free gliding are left out, so the spread isn't the whole error. These are single steps on an ideal face, and not rates of growth.", "celsius": [250, 400, 550], "pressures_Pa": {"precursor": 10, "co-reactant": 100}}, "surfaces": {"oxidised W": {"is": "amorphous WO₃ with 4.1 OH per nm² (a model of tungsten's native oxide)", "note": "This is one patch of 1.5 nm² of one glass, whose sites differ from each other and from other patches'. All of its W is W(VI), where a real native oxide has lower oxides and the metal beneath it, which can take or give electrons.", "slab's_band_edges_from_the_vacuum_eV": {"r²SCAN+rVV10": {"highest_filled": -8.19, "lowest_empty": -5.36}, "HSE06-D3(BJ)": {"highest_filled": -8.97, "lowest_empty": -5.14}}}, "HfO₂": {"is": "amorphous HfO₂ with 6.7 OH per nm²", "note": "This is one patch of 1.2 nm² of one glass, whose sites differ from each other and from other patches'.", "slab's_band_edges_from_the_vacuum_eV": {"r²SCAN+rVV10": {"highest_filled": -5.69, "lowest_empty": -1.4}, "HSE06-D3(BJ)": {"highest_filled": -6.39, "lowest_empty": -1.07}}}}, "precursor_on_the_clean_surfaces": {"oxidised W": {"cell": "1.46 nm², 105 atoms before the gas, 1×1 k-points and 540 eV", "doubts": ["Some of these results are doubtful; see the notes after them."], "whole_molecule": {"held_by": "1 bond between its Mo and the face's O and 2 hydrogen bonds between its Cl and the face's H", "shortest_distances_Å": {"its Mo to the face's O": 2.43, "its Cl to the face's H": 2.55}, "bader_charge_of_the_bound_molecule_e": 0.0, "binding_energy_eV": {"r²SCAN+rVV10": -0.76, "rev-vdW-DF2": -0.54, "optB88-vdW": -0.76, "HSE06-D3(BJ)": -0.87, "ωB97M-V": -0.83, "spread": "0.33 eV (43%)"}, "vibrations": "calculated", "desorption": {"log10_prefactor_per_second_at_400_C": 16.7, "log10_rate_constant_per_second": {"r²SCAN+rVV10": [10.7, 12.1, 12.9], "rev-vdW-DF2": [12.8, "at once", "at once"], "optB88-vdW": [10.7, 12.1, 12.9], "HSE06-D3(BJ)": [9.6, 11.2, 12.2], "ωB97M-V": [10.0, 11.6, 12.5], "spread": [3.2, null, null]}}}, "fastest_reaction_by_r²SCAN+rVV10_at_400_C": {"equation": "O–H* + MoO₂Cl₂ → O–MoO₂Cl* + HCl", "doubts": ["Some of these results are doubtful; see the notes after them."], "sort": "exchange of its Cl with the face's O–H", "lengths_at_its_top_Å": {"O–H, parting": 1.25, "O–H, forming": 1.17, "O–Mo, forming": 2.28}, "barrier_eV": {"r²SCAN+rVV10": 0.47, "rev-vdW-DF2": 0.43, "optB88-vdW": 0.48, "HSE06-D3(BJ)": 0.55, "ωB97M-V": 0.62, "spread": "0.19 eV (40%)"}, "reaction_energy_with_the_by_product_in_the_gas_eV": {"r²SCAN+rVV10": 0.01, "rev-vdW-DF2": 0.1, "optB88-vdW": -0.04, "HSE06-D3(BJ)": -0.15, "ωB97M-V": -0.04, "spread": "0.25 eV"}, "the_same_with_the_product_settled_to_a_lower_form_which_the_rates_do_not_use_eV": {"r²SCAN+rVV10": -0.16, "rev-vdW-DF2": -0.02, "optB88-vdW": -0.15, "HSE06-D3(BJ)": -0.28, "ωB97M-V": -0.26, "spread": "0.26 eV (162%)"}, "desorption_barrier_of_the_by_product_eV": {"r²SCAN+rVV10": 0.44, "rev-vdW-DF2": 0.37, "optB88-vdW": 0.43, "HSE06-D3(BJ)": 0.39, "ωB97M-V": 0.36, "spread": "0.08 eV (18%)"}, "vibrations": "calculated", "log10_prefactor_per_second_at_400_C": 12.0, "notes_on_the_results": {"doubts": ["Its top is that of an earlier step, on the one way that DFT traced back from its path's start, and another way might be lower."]}}, "log10_rate_of_the_fastest_reaction_per_site_per_second": {"r²SCAN+rVV10": [1.9, 1.4, 1.0], "rev-vdW-DF2": [0.2, 0.0, -0.1], "optB88-vdW": [1.8, 1.3, 0.9], "HSE06-D3(BJ)": [2.3, 1.6, 1.2], "ωB97M-V": [1.2, 0.7, 0.5], "spread": [2.1, 1.6, 1.3]}, "other_reactions": [{"equation": "O–H* + MoO₂Cl₂ → O–MoOCl₂(OH)*", "r²SCAN+rVV10": {"reaction_energy_eV": -0.85}, "notes_on_the_results": {"doubts": ["At 400 °C its product mostly falls back."]}}, {"equation": "MoO₂Cl₂ → MoO₂Cl* + Cl*", "doubts": ["Some of these results are doubtful; see the notes after them."], "r²SCAN+rVV10": {"reaction_energy_eV": -0.58}, "notes_on_the_results": {"doubts": ["At 400 °C its product mostly falls back.", "Its saddle is very loose, or another motion's."]}}], "notes_on_the_results": {"doubts": ["D3's coefficients for W switch near these structures, by a step of about 0.13 eV for each such atom, so HSE06-D3(BJ)'s values are less sure."]}}, "HfO₂": {"cell": "1.19 nm², 105 atoms before the gas, 1×1 k-points and 540 eV", "doubts": ["Some of these results are doubtful; see the notes after them."], "whole_molecule": {"held_by": "2 bonds between its Mo and the face's O, 1 bond between its O and the face's Hf, 1 hydrogen bond between its Cl and the face's H and 1 hydrogen bond between its O and the face's H", "shortest_distances_Å": {"its Mo to the face's O": 2.07, "its O to the face's Hf": 2.21, "its Cl to the face's H": 2.14}, "its_most_stretched_bond": "Mo–Cl, by 9%", "bader_charge_of_the_bound_molecule_e": -0.22, "binding_energy_eV": {"r²SCAN+rVV10": -1.92, "rev-vdW-DF2": -1.5, "optB88-vdW": -1.7, "HSE06-D3(BJ)": -1.88, "ωB97M-V": -1.86, "spread": "0.42 eV (22%)"}, "vibrations": "calculated", "desorption": {"log10_prefactor_per_second_at_400_C": 18.1, "log10_rate_constant_per_second": {"r²SCAN+rVV10": [0.8, 4.7], "rev-vdW-DF2": [4.8, 7.8, 9.7], "optB88-vdW": [3.0, 6.4, 8.5], "HSE06-D3(BJ)": [1.3, 5.0, 7.4], "ωB97M-V": [1.4, 5.1, 7.5]}}}, "fastest_reaction_by_r²SCAN+rVV10_at_400_C": {"equation": "O–H* + MoO₂Cl₂ → O–MoO₂Cl* + HCl", "doubts": ["Some of these results are doubtful; see the notes after them."], "sort": "exchange of its Cl with the face's O–H", "lengths_at_its_top_Å": {"O–H, parting": 1.37, "H–Cl, forming": 1.44, "Mo–O, forming": 1.89}, "barrier_eV": {"r²SCAN+rVV10": 0.59, "rev-vdW-DF2": 0.48, "optB88-vdW": 0.54, "HSE06-D3(BJ)": 0.46, "ωB97M-V": 0.71, "spread": "0.25 eV (42%)"}, "reaction_energy_with_the_by_product_in_the_gas_eV": {"r²SCAN+rVV10": -1.02, "rev-vdW-DF2": -0.77, "optB88-vdW": -0.89, "HSE06-D3(BJ)": -1.1, "ωB97M-V": -1.01, "spread": "0.33 eV (32%)"}, "the_same_with_the_product_settled_to_a_lower_form_which_the_rates_do_not_use_eV": {"r²SCAN+rVV10": -1.22, "rev-vdW-DF2": -0.93, "optB88-vdW": -1.05, "HSE06-D3(BJ)": -1.31, "ωB97M-V": -1.21, "spread": "0.38 eV (31%)"}, "desorption_barrier_of_the_by_product_eV": {"r²SCAN+rVV10": 0.36, "rev-vdW-DF2": 0.33, "optB88-vdW": 0.36, "HSE06-D3(BJ)": 0.38, "ωB97M-V": 0.28, "spread": "0.10 eV (28%)"}, "vibrations": "calculated", "log10_prefactor_per_second_at_400_C": 12.4, "notes_on_the_results": {"doubts": ["An approximate top stands in for its transition state, so its rate is rough.", "Its top is a saddle that a separate search of ours found, and wasn't converged again here."]}}, "log10_rate_of_the_fastest_reaction_per_site_per_second": {"r²SCAN+rVV10": [4.2, 4.2, 4.1], "rev-vdW-DF2": [4.2, 4.2, 4.0], "optB88-vdW": [4.2, 4.2, 4.1], "HSE06-D3(BJ)": [4.2, 4.2, 4.1], "ωB97M-V": [4.2, 4.2, 4.1], "spread": [0.0, 0.0, 0.1]}, "other_reactions": [{"equation": "MoO₂Cl₂ → MoO₂Cl* + Cl*", "doubts": ["Some of these results are doubtful; see the notes after them."], "r²SCAN+rVV10": {"reaction_energy_eV": -1.87}, "notes_on_the_results": {"doubts": ["At 400 °C its product mostly falls back.", "One of its bonds parts where no saddle was located, so its saddle is that of another stage.", "Its saddle is very loose, or another motion's."]}}, {"equation": "O–H* + MoO₂Cl₂ → O–MoOCl₂(OH)*", "doubts": ["Some of these results are doubtful; see the notes after them."], "r²SCAN+rVV10": {"reaction_energy_eV": -1.96}, "notes_on_the_results": {"doubts": ["At 400 °C its product mostly falls back.", "Its reaction energy is that of a lower form of the product, to which no way was calculated."]}}], "notes_on_the_results": {"doubts": ["D3's coefficients for Mo switch near these structures, by a step of about 0.09 eV for each such atom, so HSE06-D3(BJ)'s values are less sure."]}}}, "co_reactant_on_the_clean_surface": {"oxidised W": {"cell": "1.46 nm², 105 atoms before the gas, 1×1 k-points and 540 eV", "doubts": ["Some of these results are doubtful; see the notes after them."], "whole_molecule": {"held_by": "no bond or hydrogen bond, going by distances", "shortest_distances_Å": {"its H to the face's H": 2.03}, "bader_charge_of_the_bound_molecule_e": 0.01, "binding_energy_eV": {"r²SCAN+rVV10": -0.1, "rev-vdW-DF2": -0.09, "optB88-vdW": -0.11, "HSE06-D3(BJ)": -0.12, "ωB97M-V": -0.1, "spread": "0.03 eV (30%)"}, "vibrations": "calculated", "desorption": {"log10_rate_constant_per_second": {"r²SCAN+rVV10": ["at once", "at once", 13.2], "rev-vdW-DF2": ["at once", "at once", 13.2], "optB88-vdW": ["at once", 13.1, 13.1], "HSE06-D3(BJ)": [13.0, 13.0, 13.0], "ωB97M-V": ["at once", "at once", 13.2], "spread": [null, null, 0.2]}}}, "fastest_reaction_by_r²SCAN+rVV10_at_400_C": {"equation": "OH* + H₂ → H* + H₂O", "doubts": ["Some of these results are doubtful; see the notes after them."], "sort": "condensation of its H–H with the face's O–H group", "lengths_at_its_top_Å": {"H–H, parting": 0.91, "H–O, forming": 1.34, "W–H, forming": 1.92}, "barrier_eV": {"rev-vdW-DF2": 1.65, "optB88-vdW": 1.72, "HSE06-D3(BJ)": 1.66, "ωB97M-V": 1.85}, "top_eV": {"rev-vdW-DF2": 1.56, "optB88-vdW": 1.61, "HSE06-D3(BJ)": 1.53, "ωB97M-V": 1.75}, "reaction_energy_with_the_by_product_in_the_gas_eV": {"r²SCAN+rVV10": 1.24, "rev-vdW-DF2": 1.17, "optB88-vdW": 1.23, "HSE06-D3(BJ)": 0.98, "ωB97M-V": 1.02, "spread": "0.26 eV (21%)"}, "vibrations": "calculated and estimated", "notes_on_the_results": {"doubts": ["A constrained structure stands in for its transition state, so its rate is rough."]}}, "other_reactions": [{"equation": "H₂ → H* + H*", "r²SCAN+rVV10": {"top_eV": 1.65, "reaction_energy_eV": 0.95}, "notes_on_the_results": {"doubts": ["At 400 °C its product mostly falls back."]}}], "notes_on_the_results": {"doubts": ["D3's coefficients for W switch near these structures, by a step of about 0.12 eV for each such atom, so HSE06-D3(BJ)'s values are less sure."]}}}, "co_reactant_on_what_the_precursor_leaves_at_250_C": {"oxidised W": {"the_fragment": "It's the product of O–H* + MoO₂Cl₂ → O–MoO₂Cl* + HCl. The fragment is taken as given. By r²SCAN+rVV10 at 250 °C and 10 Pa it forms at 10^1.9 s⁻¹ for each site. That first reaction has doubts of its own. ·H₂ marks a ligand that has taken up two hydrogens. An atom that is called the face's may be the fragment's.", "cell": "1.46 nm², 108 atoms before the gas, 1×1 k-points and 540 eV", "doubts": ["Some of these results are doubtful; see the notes after them."], "whole_molecule": {"held_by": "no bond or hydrogen bond, going by distances", "shortest_distances_Å": {"its H to the face's O": 2.84}, "bader_charge_of_the_bound_molecule_e": 0.0, "binding_energy_eV": {"r²SCAN+rVV10": -0.03, "rev-vdW-DF2": -0.03, "optB88-vdW": -0.05, "HSE06-D3(BJ)": -0.05, "spread": "0.02 eV"}, "vibrations": "calculated", "desorption": {"log10_prefactor_per_second_at_400_C": 11.6, "log10_rate_constant_per_second": {"r²SCAN+rVV10": [12.4, 12.2, 12.1], "rev-vdW-DF2": [12.4, 12.2, 12.1], "optB88-vdW": [12.2, 12.1, 12.0], "HSE06-D3(BJ)": [12.2, 12.1, 12.0], "spread": [0.2, 0.1, 0.1]}}}, "fastest_reaction_by_r²SCAN+rVV10_at_400_C": {"equation": "MoO₂Cl* + H₂ → MoHO₂* + HCl", "doubts": ["Some of these results are doubtful; see the notes after them."], "sort": "transfer of its hydrogen to the fragment's Cl", "lengths_at_its_top_Å": {"H–H, parting": 1.05, "H–Cl, forming": 1.52, "Mo–H, forming": 1.84}, "barrier_eV": {"r²SCAN+rVV10": 1.36, "rev-vdW-DF2": 1.34, "optB88-vdW": 1.38, "HSE06-D3(BJ)": 1.32, "spread": "0.06 eV (4%)"}, "top_eV": {"r²SCAN+rVV10": 1.33, "rev-vdW-DF2": 1.31, "optB88-vdW": 1.34, "HSE06-D3(BJ)": 1.27, "ωB97M-V": 1.49, "spread": "0.22 eV (17%)"}, "reaction_energy_with_the_by_product_in_the_gas_eV": {"r²SCAN+rVV10": 1.2, "rev-vdW-DF2": 1.14, "optB88-vdW": 1.2, "HSE06-D3(BJ)": 1.04, "ωB97M-V": 0.99, "spread": "0.21 eV (17%)"}, "desorption_barrier_of_the_by_product_eV": {"r²SCAN+rVV10": 0.3, "rev-vdW-DF2": 0.26, "optB88-vdW": 0.31, "HSE06-D3(BJ)": 0.31, "ωB97M-V": 0.22, "spread": "0.09 eV (30%)"}, "vibrations": "calculated", "log10_prefactor_per_second_at_400_C": 9.3, "notes_on_the_results": {"doubts": ["Another proposed path, which might be lower, came to nothing in DFT."]}}, "log10_rate_of_the_fastest_reaction_per_site_per_second": {"r²SCAN+rVV10": [-9.3, -6.5, -4.6], "rev-vdW-DF2": [-9.1, -6.3, -4.5], "optB88-vdW": [-9.4, -6.5, -4.7], "HSE06-D3(BJ)": [-8.8, -6.0, -4.3], "spread": [0.6, 0.5, 0.4]}, "other_reactions": [{"equation": "MoO₂Cl* + H₂ → (MoO₂Cl·H₂)*, with its H–H bond parted", "doubts": ["Some of these results are doubtful; see the notes after them."], "r²SCAN+rVV10": {"top_eV": 1.71, "reaction_energy_eV": -0.26}, "notes_on_the_results": {"doubts": ["The total spin changes on its way, and that crossing wasn't calculated."]}}, {"equation": "MoO₂Cl* + H₂ → MoHOCl(OH)*", "r²SCAN+rVV10": {"top_eV": 1.75, "reaction_energy_eV": 0.58}, "notes_on_the_results": {"doubts": ["At 400 °C its product mostly falls back."]}}], "notes_on_the_results": {"doubts": ["D3's coefficients for W switch near these structures, by a step of about 0.12 eV for each such atom, so HSE06-D3(BJ)'s values are less sure."]}}, "HfO₂": {"the_fragment": "It's the product of O–H* + MoO₂Cl₂ → O–MoO₂Cl* + HCl. The fragment is taken as given. By r²SCAN+rVV10 at 250 °C and 10 Pa it forms at 10^4.2 s⁻¹ for each site. That first reaction has doubts of its own. An atom that is called the face's may be the fragment's.", "cell": "1.19 nm², 108 atoms before the gas, 1×1 k-points and 540 eV", "doubts": ["Some of these results are doubtful; see the notes after them."], "whole_molecule": {"held_by": "no bond or hydrogen bond, going by distances", "shortest_distances_Å": {"its H to the face's Hf": 3.26}, "bader_charge_of_the_bound_molecule_e": 0.0, "binding_energy_eV": {"r²SCAN+rVV10": -0.11, "rev-vdW-DF2": -0.09, "optB88-vdW": -0.12, "HSE06-D3(BJ)": -0.13, "ωB97M-V": -0.13, "spread": "0.04 eV (36%)"}, "vibrations": "calculated", "desorption": {"log10_prefactor_per_second_at_400_C": 12.9, "log10_rate_constant_per_second": {"r²SCAN+rVV10": [12.9, 12.9, 12.9], "rev-vdW-DF2": ["at once", 13.1, 13.0], "optB88-vdW": [12.8, 12.9, 12.8], "HSE06-D3(BJ)": [12.7, 12.8, 12.8], "ωB97M-V": [12.7, 12.8, 12.8], "spread": [null, 0.3, 0.2]}}}, "fastest_reaction_by_r²SCAN+rVV10_at_400_C": {"equation": "MoO₂Cl* + H₂ → MoHO₂* + HCl", "sort": "transfer of its hydrogen to the fragment's Cl", "lengths_at_its_top_Å": {"H–H, parting": 0.98, "H–Cl, forming": 1.57, "Mo–H, forming": 1.86}, "barrier_eV": {"r²SCAN+rVV10": 1.25, "rev-vdW-DF2": 1.19, "optB88-vdW": 1.25, "HSE06-D3(BJ)": 1.26, "ωB97M-V": 1.45, "spread": "0.26 eV (21%)"}, "top_eV": {"r²SCAN+rVV10": 1.14, "rev-vdW-DF2": 1.1, "optB88-vdW": 1.13, "HSE06-D3(BJ)": 1.13, "ωB97M-V": 1.32, "spread": "0.22 eV (19%)"}, "reaction_energy_with_the_by_product_in_the_gas_eV": {"r²SCAN+rVV10": 1.45, "rev-vdW-DF2": 1.33, "optB88-vdW": 1.4, "HSE06-D3(BJ)": 1.32, "ωB97M-V": 1.21, "spread": "0.24 eV (17%)"}, "desorption_barrier_of_the_by_product_eV": {"r²SCAN+rVV10": 0.41, "rev-vdW-DF2": 0.37, "optB88-vdW": 0.4, "HSE06-D3(BJ)": 0.39, "ωB97M-V": 0.15, "spread": "0.26 eV (63%)"}, "vibrations": "calculated", "log10_prefactor_per_second_at_400_C": 10.5}, "log10_rate_of_the_fastest_reaction_per_site_per_second": {"r²SCAN+rVV10": [-7.9, -5.2, -3.6], "rev-vdW-DF2": [-7.3, -3.4], "optB88-vdW": [-7.6, -5.1, -3.5], "HSE06-D3(BJ)": [-7.6, -5.1, -3.5], "ωB97M-V": [-9.5, -6.6, -4.7]}, "other_reactions": [{"equation": "MoO₂Cl* + H₂ → MoHOCl(OH)*", "r²SCAN+rVV10": {"top_eV": 1.35, "reaction_energy_eV": 0.51}, "notes_on_the_results": {"doubts": ["At 400 °C its product mostly falls back."]}}], "notes_on_the_results": {"doubts": ["D3's coefficients for Mo switch near these structures, by a step of about 0.09 eV for each such atom, so HSE06-D3(BJ)'s values are less sure."]}}}, "comparison": {"about": "These are calculated steps on ideal slabs, and no forecast of whether or where a film grows, even where the methods agree. A rule that we built on such steps called 22 of 50 published cases of selective deposition rightly (44%), where always saying “no selectivity” gets 25. What follows comes from the same states as the rates above. The precursor's uptake is how often an empty site gains it for at least a second. Where the bound molecule stays that long, every collision is assumed to count, less any that a calculated saddle before that state turns back. Otherwise it's the collisions times the chance of its likeliest reaction that leaves its central atom there. It has a range where a product can fall back or carry that atom off, or where the whole molecule, if it ignored its neighbours, would fill most sites but leaves within a second, as the further step that uses that state up takes a second or no time. Where r²SCAN+rVV10 has a by-product leave within that second, its calculated exit is the further step, and gives no range.", "log10_of_the_precursor's_uptake_on_oxidised W_over_that_on_HfO₂": {"r²SCAN+rVV10": ["-2.3 to -0.5", "-2.8 to -1.4", "-3.1 to -1.9"], "rev-vdW-DF2": ["-4.0 to -1.7", "-4.2 to -2.3", "-4.1 to -2.6"], "optB88-vdW": ["-2.4 to -0.6", "-2.9 to -1.4", "-3.2 to -1.9"], "HSE06-D3(BJ)": ["-1.9 to -0.1", "-2.6 to -0.7", "-2.9 to -1.3"], "ωB97M-V": ["-3.1 to -1.9", -3.4, -3.6], "spread": [2.1, 2.7, 2.3]}, "at_400_C": "By r²SCAN+rVV10, on oxidised W the precursor is taken up by reacting (O–H* + MoO₂Cl₂ → O–MoO₂Cl* + HCl), at about 10^1 s⁻¹, or at about 10^3 s⁻¹ if the product of another path (O–H* + MoO₂Cl₂ → O–MoOCl₂(OH)*), which can fall back, is used up at once. On oxidised W that reaction may have an easier way than the one that is given, so the rate may be too low. On HfO₂ the precursor is taken up by reacting (O–H* + MoO₂Cl₂ → O–MoO₂Cl* + HCl), at very roughly 10^4 s⁻¹. On HfO₂ the top is approximate, so the rate is rough. Its calculated uptake is at least tenfold faster on HfO₂ by r²SCAN+rVV10, rev-vdW-DF2, optB88-vdW and ωB97M-V, but left undecided between the two by HSE06-D3(BJ). It's over 1 s⁻¹ on both by r²SCAN+rVV10, optB88-vdW, HSE06-D3(BJ) and ωB97M-V."}}